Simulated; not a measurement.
{"formula": "ZrRuZn2", "space_group": "Pmmn", "property": "Mössbauer parameters", "of": {"nucleus": "99Ru"}, "method": {"name": "r²SCAN", "program": "dft", "known_error": "In our tests its isomer shifts missed 11 measured ones by 0.06 mm/s on average, of a range of 1.9."}, "notes": ["The parameters are for atoms at rest. Velocities are for the γ ray of 89.4 keV. The coupling is eQVzz, for the excited level's tabulated quadrupole moment Q of +231 mb (Stone, IAEA, INDC(NDS)-0833, 2021).", "The isomer shift is against Ru metal, from the density at the nucleus by a straight line that is fitted to the measured shifts of 11 sites. Four of those are complex ions, which we calculated in salts of our own choice. We haven't compared this nucleus's calculated couplings with measured ones."], "values": {"sites": {"Ru": {"isomer_shift_mm_per_s": -0.21, "quadrupole_coupling_mm_per_s": 0.45, "Vzz_1e21_V_per_m2": 5.83, "asymmetry": 0.03, "Vzz_axis": "along b (towards a neighbouring Zr)"}}}, "structure": {"origin_choice": 2, "cell": {"a": 4.576, "b": 5.487, "c": 4.96}, "sites": [["Zr", "2a", 0.25, 0.25, 0.1325], ["Ru", "2b", 0.25, 0.75, 0.1755], ["Zn", "4e", 0.25, 0.505, 0.6466]], "relaxed_in": "r²SCAN", "starting_structure": "a calculated one from the Alexandria database"}, "ground_state": {"method": "r²SCAN", "program": "dft", "energy_above_hull_meV_per_atom": 121, "magnetic_order": "none"}, "notes_on_the_results": {"notes": ["By Löwdin's projections, Ru's d orbitals hold 7.70 electrons, and dxy + dx²−y² − (dxz + dyz)/2 − dz² is +0.03, with z along the axis of Vzz. These counts move charge from anions to cations, so they compare only between sites with like neighbours, and to about 0.03 electron. A positive imbalance makes Vzz more positive, but uneven p orbitals, which aren't counted, often outweigh it."]}, "run_times": {"this_property": ["r²SCAN single point with electric field gradients, 2 runs (8 atoms): 18 s (3,120 k-points) and 18 s (1,440 k-points) on 16 vCPUs.", "r²SCAN single point (8 atoms, 720 k-points): 62 s on 4 vCPUs (Intel Xeon).", "Together these used 14 vCPU-minutes."]}}